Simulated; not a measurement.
{"formula": "Cs2LiHfSb2", "space_group": "Ibam", "property": "Mössbauer parameters", "of": {"nucleus": "121Sb"}, "method": {"name": "r²SCAN+rVV10", "program": "dft", "known_error": "In our tests its isomer shifts missed 16 measured ones by 0.5 mm/s on average, and its quadrupole couplings missed 83 measured ones of various elements, three of them Sb's, by 10% in the median."}, "notes": ["The parameters are for atoms at rest. Velocities are for the γ ray of 37.13 keV. The coupling is eQVzz, for the ground level's tabulated quadrupole moment Q of −543 mb (Stone, IAEA, INDC(NDS)-0833, 2021).", "The hyperfine field rests on the calculated magnetic order, leaves out its orbital and dipolar parts, and isn't given as a value. At Sb in Pd₂MnSb it was 15% too large (Phys. Rev. C 13, OSTI 7362589).", "The isomer shift is against InSb, from the density at the nucleus by a straight line that is fitted to the measured shifts of 16 sites. In our tests that line put InSb itself at +0.47 mm/s, and not at zero. How well it ranks similar crystals hasn't been tested.", "Spin–orbit coupling is left out, which can move the gradients at and beside Hf and Sb. In our tests it moved some heavy elements' by next to nothing, and Bi's in Bi₂Se₃ by over half.", "The gradients are those of the magnetic state, whose order, uneven filling of the orbitals or slight distortion can give a site a gradient or an asymmetry that the structure's symmetry forbids.", "The remaining notes are on the crystal's structure and ground state.", "r²SCAN+rVV10 can choose the wrong magnetic order, or give one to a crystal that really has none."], "caution": "The crystal's structure or ground state is in some doubt; see the notes after the results.", "values": {"sites": {"Sb": {"isomer_shift_mm_per_s": 1.3, "quadrupole_coupling_mm_per_s": -5.37, "Vzz_1e21_V_per_m2": 12.2, "asymmetry": 0.26, "Vzz_axis": "at 90° to its shortest bond (to Hf)", "contact_hyperfine_field_T": null}}}, "structure": {"cell": {"a": 7.074, "b": 17.588, "c": 6.902}, "sites": [["Cs", "8j", 0.2237, 0.1804, 0], ["Li", "4a", 0, 0, 0.25], ["Hf", "4b", 0.5, 0, 0.25], ["Sb", "8j", 0.2362, 0.4119, 0]], "relaxed_in": "r²SCAN+rVV10", "starting_structure": "a guess, made by putting other elements into another crystal's structure, and relaxing or resizing it with learned potentials"}, "ground_state": {"method": "r²SCAN+rVV10", "program": "dft", "energy_above_hull_meV_per_atom": 1, "magnetic_order": "antiferromagnetic"}, "notes_on_the_results": {"notes": ["At Sb the calculation gives a contact hyperfine field of size 2.6 to 3.1 T.", "By Löwdin's projections, Sb's valence shell holds 1.57 s and 4.02 p electrons, of which the p orbital along the axis of Vzz holds 1.33 electrons, and the two across it 1.35 each on average. These counts move charge from anions to cations, so they compare only between sites with like neighbours, and to about 0.03 electron. In our tests an imbalance of under 0.2 electron followed the gradient poorly. In a few test crystals an s electron was worth about −19 mm/s of shift, and a p electron +1.", "The remaining notes are on the crystal's structure and ground state.", "The ground state's band edges weren't searched for again with spin–orbit coupling, so its gap with that may be too wide.", "Calculated moments can open a gap as narrow as this crystal's in one that is really a metal, as r²SCAN's do in TaSe₂, though a real gap may also be wider."]}, "run_times": {"this_property": ["r²SCAN+rVV10 single point with electric field gradients (24 atoms, 64 k-points, spin-polarised): 2.0 min on 16 vCPUs (Intel Xeon).", "r²SCAN+rVV10 single point (24 atoms, 64 k-points, spin-polarised): 2.6 min on 16 vCPUs (Intel Xeon).", "Together these used 74 vCPU-minutes."]}}